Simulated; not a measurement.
{"formula": "SnO", "space_group": "P4/nmm", "property": "core-level binding energy in X-ray photoemission", "of": {"line": "Sn 3d5/2"}, "method": {"name": "HSE06 without the valence electrons' spin–orbit coupling, with a core electron taken out of one atom in a supercell of 32 atoms, and the valence electrons relaxed (ΔSCF)", "program": "The DFT code for the core holes in HSE06, with its own PAW data, and the DFT code for the rest", "known_error": "In our tests without moments, this calculation in HSE06 put 15 measured lines of elements past Ti too low by 0.4 to 2.8 eV, so only differences between one element's crystals should be set against measurements. None of those tests took the electron out of a crystal that is treated as having no gap, as is done here."}, "notes": ["The energies are the calculation's own, with no measured line to set their scale. In the supercell, the DFT code's search for a lower state of the electrons was off. Satellites, vibrations and surfaces are left out."], "caution": "The crystal's structure or ground state is in some doubt; see the notes after the results.", "values": {"binding_energy_from_the_fermi_level_eV": 483.55, "counted_from": "the Fermi level"}, "structure": {"origin_choice": 2, "cell": {"a": 3.794, "c": 4.767}, "sites": [["Sn", "2c", 0.25, 0.25, 0.2403], ["O", "2a", 0.75, 0.25, 0]], "relaxed_in": "r²SCAN+rVV10", "starting_structure": "a measured one from the Crystallography Open Database"}, "ground_state": {"method": "r²SCAN+rVV10", "program": "dft", "energy_above_hull_meV_per_atom": 39, "magnetic_order": "none"}, "notes_on_the_results": {"notes": ["The same calculation in plain r²SCAN gives 486.07 eV. Part of that difference is the core's own, and alike in all of the element's crystals.", "In rigid bands the hole's electron would lie 0.76 eV above the Fermi level on average, so it was taken out of the supercell. The charged supercell's potential is aligned by the far atoms, with no other correction for its images. The crystal may not screen that charge fully, which would leave the energy a little too low. We haven't tested the supercell's size in HSE06. In HSE06 its levels on this calculation's k-points leave a gap of 0.3 eV. The Fermi level's place within it is set by the smearing, so an energy that is counted from it is uncertain by up to that much.", "With the hole, the DFT code held the valence electrons' net moment at zero.", "The DFT code warns that the energy may depend on the supercell's size.", "The remaining notes are on the crystal's structure and ground state.", "Only estimates put some other structures of this formula higher, so one may still be lower. They rest partly on a stored DFT result in the DFT code's r²SCAN+rVV10, and partly on structures that a learned potential relaxed, and DFT didn't.", "The ground state's bands, in r²SCAN+rVV10, touch or overlap only slightly, and that functional can close a real gap."]}, "run_times": {"this_property": ["HSE06 single point (4 atoms, 360 k-points): 8 s on 16 vCPUs (AMD EPYC).", "r²SCAN+rVV10 single point (4 atoms, 360 k-points): 3 s on 4 vCPUs (AMD EPYC).", "r²SCAN single point (4 atoms, 360 k-points): 3 s on 4 vCPUs (AMD EPYC).", "HSE06 ΔSCF core-level binding energy from a ground state and a spin-polarised core-hole run (32 atoms, 45 k-points): 5.7 min on 16 vCPUs (Intel Xeon).", "r²SCAN ΔSCF core-level binding energy from a ground state and a spin-polarised core-hole run (32 atoms, 45 k-points): 1.8 min on 16 vCPUs (Intel Xeon).", "Together these used 2.1 vCPU-hours."]}}